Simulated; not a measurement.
{"formula": "Sr2PdCu4Si3", "space_group": "P-4m2", "property": "orbital make-up of the electronic states", "method": {"name": "r²SCAN, with Löwdin's projections of the states", "program": "our DFT code", "known_error": "In our tests on 61 crystals, our DFT code and VASP agreed within 0.05 eV on a centre and 1 point on a share nine times in ten, but another choice of orbitals often changes a share by 10 to 60% of itself, and typically moves a centre by 0.1 eV, or by 0.3 for an early metal's d and 0.7 for a metal's p."}, "notes": ["Our DFT code projects the states on free atoms' orbitals, made orthogonal by Löwdin's method, and our own script averages over energy, so counts and shares are approximate.", "A shell's centre is the mean energy of the middle 80% of its filled states, over all its element's atoms, and its marks are the means around their 10% and 90% points. Its count includes its share of the bonds, so a formally empty shell has one too.", "Energies are from the Fermi level, and states are counted down to −12 eV, or −17 for Si 3p. A shell may have gaps between its marks, so its centre is a mean and needn't be a level. Weight in a distant band can pull a mark far out, and the centre too.", "Densities of states are of both spins, and are converged to about 5%, except beside narrow peaks and in dips. Those at the Fermi level are averaged over about 0.1 eV, so beside a steep edge they take in its tail.", "The rest of the states lies in shells that aren't named, such as most elements' outer s, or in no orbital, as between the atoms. Most metals' empty p shells aren't projected on, so their neighbours' counts and shares take in part of that weight.", "The empty d shell of Sr is projected on for the shares, and not for the counts.", "The d shell of Sr is wide enough to take in part of the neighbours' states, so its weight at the Fermi level can be too high."], "values": {"filled_shells": {"Pd 4d": {"electrons_per_atom": 9.5, "centre_eV": -2.9, "lower_mark_eV": -4.4, "upper_mark_eV": -1.3}, "Cu 3d": {"electrons_per_atom": 9.7, "centre_eV": -3.3, "lower_mark_eV": -4.2, "upper_mark_eV": -2.0}, "Si 3p": {"electrons_per_atom": 3.5, "centre_eV": -2.73, "lower_mark_eV": -5.0, "upper_mark_eV": -0.4}}, "states_at_the_fermi_level_per_eV_per_atom": 0.4, "mean_states_per_eV_per_atom_in_ranges_from_the_fermi_level": {"−1.5 to 0 eV": 0.54, "−0.3 to 0 eV": 0.46, "0 to 0.3 eV": 0.36, "0 to 1.5 eV": 0.33}, "shares_at_the_fermi_level_percent": {"Si 3p": 46, "Sr 4d": 18, "Cu 3d": 15, "Pd 4d": 7, "the rest": 14}, "states_at_the_fermi_level_per_eV_per_atom_of_its_element": {"Sr 4d": 0.36, "Pd 4d": 0.29, "Cu 3d": 0.14, "Si 3p": 0.61}}, "structure": {"cell": {"a": 4.167, "c": 10.082}, "sites": [["Sr", "2g", 0, 0.5, 0.2509], ["Pd", "1a", 0, 0, 0], ["Cu", "1c", 0.5, 0.5, 0.5], ["Cu", "1d", 0, 0, 0.5], ["Cu", "2g", 0, 0.5, 0.8619], ["Si", "1b", 0.5, 0.5, 0], ["Si", "2g", 0, 0.5, 0.6213]], "relaxed_in": "r²SCAN", "starting_structure": "a calculated one from the Alexandria database"}, "ground_state": {"method": "r²SCAN", "program": "our DFT code", "energy_above_hull_meV_per_atom": 114, "magnetic_order": "none"}, "notes_on_the_results": {"notes": ["Within 1.5 eV of the Fermi level the density of states, per eV and atom and averaged over about 0.1 eV, is highest (0.72) at −0.95 eV. Within 1.5 eV of the Fermi level it is lowest (0.26) at +0.95 eV."]}, "run_times": {"this_property": ["Our DFT code, r²SCAN single point with density of states, 2 runs (10 atoms, 324 k-points, 1,792-point k-mesh for the density of states): 23 to 25 s each on 16 vCPUs (AMD EPYC).", "Of these, the runs added for the analysis of the shells (methods run: r²SCAN) used 6.7 vCPU-minutes.", "Of these, the runs added for the analysis of the Fermi level (methods run: r²SCAN) used 6.1 vCPU-minutes.", "A calculation may also rest on runs that weren't added for it."]}}